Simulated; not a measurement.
{"title": "Selective deposition: Mo(cht)(CO)₃ [tricarbonyl(cycloheptatriene)molybdenum] on a layer of the inhibitor aniline on bare W(110)", "layer": {"each_molecule_binds_by": "aniline → C₆H₆N* + ½ H₂", "molecules_in_the_full_cell": 4, "molecules_per_nm2": 2.7, "note": "The layer is taken as given here, whether or not it would form and last at a process's temperature."}, "notation": "A star marks what is bound to the surface, and an inhibitor's group is written as its formula in square brackets.", "series": [{"series": "Selective deposition: Mo(cht)(CO)₃ [tricarbonyl(cycloheptatriene)molybdenum] on a layer of aniline on each surface", "what_changes": "the surface"}, {"series": "Selective deposition: each precursor on a layer of aniline on bare W(110)", "what_changes": "the precursor"}, {"series": "Selective deposition: Mo(cht)(CO)₃ [tricarbonyl(cycloheptatriene)molybdenum] on a layer of each inhibitor on bare W(110)", "what_changes": "the inhibitor"}], "method": {"slab": "The slab was cut from the bulk crystal, with 4 atomic layers. The lowest 2 are held at the bulk's places. Its pattern was then repeated in a wider cell. Learned potentials proposed the layer's packing. For this record DFT relaxed all but the 42 held atoms of the slab's 136 (W₈₄C₂₄H₂₄N₄), in a periodic cell of 12.94 by 12.94 Å at 118° (1.48 nm²) that is 30 Å high. Those atoms and that height are the full layer's.", "dft": "Plane-wave PAW DFT, with a cutoff of 540 eV (around which the plane waves fade out), a 2×2 mesh of k-points shifted from Γ by 0.5 and 0.5 of a step, Gaussian smearing of 0.2 eV and a dipole correction. Each gas is one molecule in a box, at the same cutoff. Structures were converged on r²SCAN+rVV10's own forces, to 0.05 eV/Å, or at worst 0.1, unless a doubt says otherwise, by our optimiser, in which a learned potential only chooses the next point. Each energy is then a single point with a search for lower electronic states, magnetic ones included. The values in optB88-vdW and rev-vdW-DF2 are such single points on r²SCAN+rVV10's structures, and not those methods' own minima or saddles.", "search": "The structures were proposed by the potential PET-MAD (PET-MAD-S 1.6, learned from r²SCAN without spin), with D3(BJ) added. For binding, the whole precursor was dropped on the layer from up to 32 starts, and the lowest were briefly annealed with the layer. A reaction's own start counts as bound too, unless the potential's way in to it has a hump that would hinder it. A lower start behind such a hump is noted, or listed as a reaction if it binds by over 1.8 eV. Each search's energies count from the lowest, in DFT, of a few forms of the layer alone, among them any lower one that it had itself made. These reactions were searched, unless a note says otherwise: the sort that is fastest on the clean face and up to two others, at the roomiest places that the layer leaves, and the likeliest of a few sorts of attack on the inhibitor. For each, the precursor was lowered into the layer from up to 32 starts, held with its bonds half made, and annealed. The lowest structures were climbed to saddles, or scanned along those bonds. Where the top was low, the precursor was also drawn back out by stages, to look for a higher point on its way in. DFT then converged the best path's top and its products, but didn't follow the path between them. A saddle has a negative curvature in DFT along the reacting bonds, and may have soft unstable motions besides. Where none was reached, the top is a structure that springs held, without the springs' energy, which can lie above or below the true saddle. Where the way in has a top too, the values are for the one whose free energy at 500 K is estimated to be higher, and each rate takes whichever is higher by its own method and temperature. A second learned potential also annealed some of the best structures, and its structure is used where DFT found that clearly lower. A lower pose or path, or another reaction altogether, may exist.", "warnings": "The optimiser's points go through the program's interface for dynamics, which can warn of a trajectory's energy whenever the search jumps to an unrelated structure. A real change of electronic state at a given structure shows against its single point, and is then listed as a doubt.", "states": "All of these are r²SCAN+rVV10's, unless a key names another method. An atom's number is its place in the cell, and a bonded neighbour is any atom within about 1.3 times the sum of the covalent radii, which at a saddle can be a mere contact. Energies count from the surface before the step, with any arriving gas far away. The dipole is the whole cell's, and is positive where its positive end is on top. The room above a site is the mean distance to the inhibitors' nearest heavy atom from points 1.5, 3 and 4.5 Å above it, each counted up to 6 Å. Positions are those of the precursor and the atoms that hold it, with the vacuum along +z.", "rates": "Rates are by transition-state theory, from each named method's energies on r²SCAN+rVV10's structures, with a value for each temperature. The spread is the range of the methods' logarithms. rev-vdW-DF2 and optB88-vdW are close kin, so their agreement shows little. Gases are ideal, with their translation, rigid rotation, symmetry number and spin. Estimated vibrations come from a rule of ours, which turns a gas's rigid motions into soft vibrations and is fitted to calculated ones, so their prefactors are only typical ones. On 919 calculated states, most of them outside that fit, it misses the free energy's thermal part by 12% on average (about 13-fold in a rate at 280 °C), and by far more with bulky ligands, so it's shifted to match a like calculated state where there is one. For a bulky precursor that is bonded or reacting on an insulator's layer, that shift instead comes from fits of ours to how tightly its structure is held, made on about 4,000 calculated states. With each face left out in turn, they miss those states' thermal part by 5% on average (about threefold in a rate at 250 °C). They're less sure in the most crowded states, and at a top that is no saddle. On a conductor's layer the same fits are used, and are less sure, since they were made on insulators. They're corrected there by half of their mean miss on the clean face, for that precursor or else for others. Every site is taken to cover 0.2 nm², to match the calculated one, to ignore its neighbours and to trap each molecule that strikes it while it's empty. Desorption follows from that by detailed balance. “At once” marks a constant over kT/h, about 10¹³ s⁻¹, where this theory fails and no spread is given. A reaction's rate is how fast an unreacted site is converted for good, if that were its only reaction. A product can fall back until its by-product leaves, or until a further step uses it up, which is assumed to take a second. Only the time that a site spends unreacted is counted, so a rate can exceed that step's. An H atom that splits off an arriving molecule on a metal is assumed not to return. The rate includes the wait for a molecule, so it can't exceed the collisions, and methods that all reach that limit may still differ on the barrier. Tunnelling, other conformers and a weakly bound molecule's free gliding are left out, so the spread isn't the whole error. These are single steps on an ideal face, and not rates of growth."}, "known_errors": ["This method's transition states missed our check against measurements: r²SCAN+rVV10 put 18 of 19, mostly of small molecules on silicon and metals, lower against the gas than experiments do, and was off by 0.38 eV on average (76% of their mean size, or 3.7 decades in a rate at 250 °C), and rev-vdW-DF2 by 0.30 eV (59%). A second check judged r²SCAN+rVV10's mean errors by pass marks that we fixed beforehand. Its measurements are mostly of small molecules, and its desorptions mostly of weakly bound ones, near 200 K. The 55 free-energy barriers to desorption from metals were 22% off, mostly too high, which passes, but is no better than guessing one value for all (rev-vdW-DF2 was 30% off, mostly too low, and misses). Without Au and Ag r²SCAN+rVV10's error is 32%, which would miss. The 31 on bare oxides and graphite were 18% off, which passes (rev-vdW-DF2 was 29% off, and misses). The 20 prefactors of desorption were 1.5 decades off, mostly too high, which only just passes, but is no better than guessing one value for all. The 16 free-energy barriers to a first reaction on metals were 26% off, mostly too low, which misses (rev-vdW-DF2 was 26% off, mostly too low, and misses). The 14 free-energy barriers to a layer's decomposition on metals were 51% off, mostly too high, which misses, and is no better than guessing one value for all (rev-vdW-DF2 was 50% off, and misses). The worst was four times too high, in a perfect layer that left its fragments no free site, and 3 more layers gave no value. The 10 chances that a precursor reacts at a collision were 4.2 decades off, too high in 8, which misses, and is no better than guessing one value for all (rev-vdW-DF2 was 4.0 decades off, too high in 8, and misses). About half of those references are our estimates from the dose that saturates a face, whereas the calculation is for its best site. The 12 chances that H₂ or CH₄ reacts at a collision with a metal were 1.6 decades off, too high in 12, which passes (rev-vdW-DF2 was 1.0 decades off, too high in 10, and passes). The 43 full layers' densities were 27% off, which misses. On metals the outcome was right for 42 of 43 molecules that react on heating, and 18 of 27 that leave whole, which misses. Another 5 of its slowest cases hadn't ended. No rate was checked for a precursor of Mo, Ru or Hf, on a native oxide, or for any precursor on a layer.", "The layer is one packing in a small periodic cell, on an ideal slab, and a missing molecule repeats in every cell. A real layer has a range of gaps, and boundaries and dirt, and can spread aside to make room. A co-reactant can also change it, as by hydrolysing a silane's remaining ligands. So these numbers don't say whether a real film grows. No barrier in a layer has been checked against a measurement.", "Forty cases on layers were searched again, from another seed and with twice the effort. In r²SCAN+rVV10, 76 bound states moved by 0.06 eV on average (5% of the binding), and three were lower by 0.2 to 0.9 eV. 126 reactions' tops moved by 0.15 eV (13% of their mean distance from the gas's level): 12 were lower by 0.2 to 1.3 eV, and 14 higher by 0.2 to 1.0. So the fastest rate at 250 °C moved over a hundredfold on 17 of 75 faces. Both searches share their potentials and their rules for sites, and can miss the same path.", "Outside the rates, energies are electronic ones, extrapolated to no smearing, with no zero-point, thermal or entropy terms and no spin–orbit coupling. They hold for this slab and coverage, and the slab's size wasn't varied for this case.", "These are calculated steps on ideal slabs, and no forecast of whether or where a film grows, even where the methods agree. A rule that we built on such steps called 22 of 50 published cases of selective deposition rightly (44%), where always saying “no selectivity” gets 25."], "on_the_full_layer": {"the_layer_alone": {"room_above_the_roomiest_site_Å": 2.6, "work_function_eV": 3.13, "dipole_e_Å": 1.58}, "binding": {"value": {"quantity": "adsorption energy of the whole precursor, which is negative where it binds", "eV": {"r²SCAN+rVV10": -0.77, "optB88-vdW": -0.88, "rev-vdW-DF2": -0.65}, "agreement": "The slab's 3 methods with dispersion agree on the sign, and span 0.23 eV, or 30% of r²SCAN+rVV10's value."}, "held_by": "no bond or hydrogen bond, going by distances", "shortest_distances_Å": {"its O to an inhibitor's H": 2.45}, "height_of_its_Mo_above_the_undisturbed_layer's_highest_heavy_atom_Å": 1.5, "bader_charge_of_the_bound_molecule_e": -0.09}, "reactions": [{"sort": "scission of one of its C–H bonds", "equation": "Mo(cht)(CO)₃ → C₁₀H₇MoO₃* + H*, by C–H scission"}, {"sort": "scission of its Mo–CO bond", "equation": "Mo(cht)(CO)₃ → Mo(cht)(CO)₂* + CO*"}], "not_searched": ["No attack on the inhibitor was searched, since none of the usual sorts suits it and this precursor."], "rates": {"celsius": [150, 250, 350], "gas_pressure_Pa": 10, "log10_collisions_with_a_site_per_second": [4.2, 4.1, 4.1], "the_whole_molecule": {"vibrations": "estimated", "entropy_of_adsorption_J_per_mol_K_at_250_C_and_1_bar": -192, "desorption": {"log10_prefactor_per_second_at_250_C": 17.9, "arrhenius_activation_energy_eV_at_250_C": {"r²SCAN+rVV10": 0.65, "rev-vdW-DF2": 0.54, "optB88-vdW": 0.77}, "log10_rate_constant_per_second": {"r²SCAN+rVV10": [10.1, 11.6, 12.6], "rev-vdW-DF2": [11.5, 12.7, "at once"], "optB88-vdW": [8.8, 10.6, 11.7], "spread": [2.7, 2.1, null]}}, "log10_share_of_sites_taken_if_it_did_not_react": {"r²SCAN+rVV10": [-5.9, -7.5, -8.5], "rev-vdW-DF2": [-7.3, -8.6, -9.4], "optB88-vdW": [-4.6, -6.4, -7.6], "spread": [2.7, 2.2, 1.8]}}, "reactions": [{"equation": "Mo(cht)(CO)₃ → C₁₀H₇MoO₃* + H*, by C–H scission"}, {"equation": "Mo(cht)(CO)₃ → Mo(cht)(CO)₂* + CO*"}]}}, "on_the_layer_with_one_molecule_missing": {"the_layer_alone": {"room_above_the_roomiest_site_Å": 4.0, "work_function_eV": 3.25, "dipole_e_Å": 1.47}, "binding": {"value": {"quantity": "adsorption energy of the whole precursor, which is negative where it binds", "eV": {"r²SCAN+rVV10": -1.41, "optB88-vdW": -1.14, "rev-vdW-DF2": -1.09}, "agreement": "The slab's 3 methods with dispersion agree on the sign, and span 0.32 eV, or 23% of r²SCAN+rVV10's value."}, "held_by": "bonding of its C to the face's W", "shortest_distances_Å": {"its C to the face's W": 2.23}, "height_of_its_Mo_above_the_undisturbed_layer's_highest_heavy_atom_Å": 2.1, "bader_charge_of_the_bound_molecule_e": -1.11}, "reactions": [{"sort": "scission of one of its C–H bonds", "equation": "Mo(cht)(CO)₃ → C₁₀H₇MoO₃* + H*, by C–H scission", "outcome": "DFT converged a saddle, which in the learned potential leads from the whole precursor to the products. On the way in between the inhibitors, the potential found no hump that lay above both its own top of the reaction and a level 1.1 eV under the gas.", "values": [{"quantity": "energy of the saddle, from the layer and the gas apart", "eV": {"r²SCAN+rVV10": -0.94, "optB88-vdW": -0.64, "rev-vdW-DF2": -0.63}, "agreement": "The slab's 3 methods with dispersion agree on the sign, and span 0.31 eV, or 33% of r²SCAN+rVV10's value."}, {"quantity": "barrier, from the bound precursor to the saddle", "eV": {"r²SCAN+rVV10": 0.46, "optB88-vdW": 0.51, "rev-vdW-DF2": 0.46}, "agreement": "The slab's 3 methods with dispersion span 0.05 eV, or 11% of r²SCAN+rVV10's value."}, {"quantity": "that top less the same reaction's on the clean face, each from its own reactants apart, in its own cell and at its own best site, which needn't be the same one", "eV": {"r²SCAN+rVV10": 5.17, "optB88-vdW": 4.08, "rev-vdW-DF2": 4.62}, "agreement": "The slab's 3 methods with dispersion agree on the sign, and span 1.09 eV, or 21% of r²SCAN+rVV10's value."}, {"quantity": "reaction energy with all the products on the surface, from the layer and the gas apart", "eV": {"r²SCAN+rVV10": -2.08, "optB88-vdW": -1.62, "rev-vdW-DF2": -1.63}, "agreement": "The slab's 3 methods with dispersion agree on the sign, and span 0.46 eV, or 22% of r²SCAN+rVV10's value."}], "states": [{"state": "the reaction's top", "energy_eV": -0.94, "lengths_Å": {"C127–H135": 1.6, "H135–W77": 1.92, "C127–W77": 2.19}, "height_of_its_Mo_above_the_undisturbed_layer's_highest_heavy_atom_Å": 2.2, "bonded_neighbours_Å": {"W77": "H135 1.92, C127 2.19, C126 2.36, 10 W at 2.70 to 3.21", "C127": "C128 1.41, C126 1.44, W77 2.19, Mo124 2.59", "H135": "W77 1.92, W76 2.10"}, "bader_charges_e": {"W77": 0.42, "C127": -0.42, "H135": -0.21}, "work_function_eV": 4.59, "dipole_e_Å": 0.38}, {"state": "the products on the surface", "energy_eV": -2.08, "lengths_Å": {"C127–H135": 3.06, "H135–W77": 1.89, "C127–W77": 2.24}, "height_of_its_Mo_above_the_undisturbed_layer's_highest_heavy_atom_Å": 1.8, "bonded_neighbours_Å": {"W77": "H135 1.89, C127 2.24, 10 W at 2.70 to 3.18", "C127": "C128 1.45, C126 1.46, W77 2.24, W82 2.38, W78 2.54, Mo124 2.61", "H135": "W77 1.89, W73 1.98"}, "bader_charges_e": {"W77": 0.48, "C127": -0.57, "H135": -0.47}, "work_function_eV": 4.25, "dipole_e_Å": 0.65}], "positions_Å": {"the reaction's top": "W76 10.27 1.66 12.59; W77 10.02 4.34 12.76; W82 12.49 5.56 12.62; Mo124 11.29 4.28 17.32; C125 10.71 6.73 15.33; C126 11.05 5.45 14.58; C127 10.29 4.28 14.93; C128 9.33 4.00 15.93; C129 8.99 4.71 17.10; C130 9.63 5.90 17.53; C131 10.61 6.60 16.82; H132 11.49 7.46 15.11; H133 9.75 7.16 14.91; H134 12.19 5.32 14.64; H135 10.86 3.12 13.99; H136 8.78 3.08 15.77; H137 8.24 4.27 17.75; H138 9.40 6.23 18.54; H139 11.09 7.41 17.37; C140 11.61 2.37 17.62; O141 11.76 1.26 17.91; C142 11.48 4.34 19.24; O143 11.58 4.33 20.40; C144 13.18 4.73 17.25; O145 14.29 5.09 17.19"}}], "not_searched": ["No further reaction was searched, since in the learned potential the precursor reacts freely with the face itself."], "rates": {"celsius": [150, 250, 350], "gas_pressure_Pa": 10, "log10_collisions_with_a_site_per_second": [4.2, 4.1, 4.1], "the_whole_molecule": {"vibrations": "estimated", "entropy_of_adsorption_J_per_mol_K_at_250_C_and_1_bar": -221, "desorption": {"log10_prefactor_per_second_at_250_C": 19.5, "arrhenius_activation_energy_eV_at_250_C": {"r²SCAN+rVV10": 1.43, "rev-vdW-DF2": 1.11, "optB88-vdW": 1.17}, "log10_rate_constant_per_second": {"r²SCAN+rVV10": [2.4, 5.7, 7.9], "rev-vdW-DF2": [6.2, 8.8, 10.5], "optB88-vdW": [5.5, 8.2, 10.0], "spread": [3.8, 3.1, 2.6]}}, "log10_share_of_sites_taken_if_it_did_not_react": {"r²SCAN+rVV10": [0.0, -1.6, -3.8], "rev-vdW-DF2": [-2.0, -4.6, -6.4], "optB88-vdW": [-1.4, -4.1, -5.9], "spread": [2.0, 3.0, 2.6]}}, "reactions": [{"equation": "Mo(cht)(CO)₃ → C₁₀H₇MoO₃* + H*, by C–H scission", "note": "By r²SCAN+rVV10 at 350 °C its H could return within a second, so its rate holds only if that H is carried off.", "vibrations": "estimated", "over_its_transition_state_from_the_bound_molecule": {"log10_prefactor_per_second_at_250_C": 12.8, "arrhenius_activation_energy_eV_at_250_C": {"r²SCAN+rVV10": 0.34, "rev-vdW-DF2": 0.34, "optB88-vdW": 0.38}, "log10_rate_constant_per_second": {"r²SCAN+rVV10": [8.7, 9.5, 10.0], "rev-vdW-DF2": [8.8, 9.5, 10.0], "optB88-vdW": [8.2, 9.1, 9.7], "spread": [0.6, 0.4, 0.3]}}, "log10_reverse_rate_constant_per_second": {"r²SCAN+rVV10": [-0.1, 2.4, 4.1], "rev-vdW-DF2": [1.4, 3.6, 5.1], "optB88-vdW": [1.7, 3.9, 5.3], "spread": [1.8, 1.5, 1.2]}, "log10_chance_that_a_colliding_molecule_reacts_before_it_leaves": {"r²SCAN+rVV10": [0.0, 0.0, 0.0], "rev-vdW-DF2": [0.0, -0.1, -0.6], "optB88-vdW": [0.0, -0.1, -0.5], "spread": [0.0, 0.1, 0.6]}, "log10_rate_per_site_per_second": {"r²SCAN+rVV10": [4.2, 4.1, 4.1], "rev-vdW-DF2": [4.2, 4.1, 3.5], "optB88-vdW": [4.2, 4.1, 3.6], "spread": [0.0, 0.0, 0.6]}}]}}, "run_times": ["annealing of the layer with the learned potential PET-MAD and D3(BJ), 2 runs (123 to 136 atoms): 211 to 296 s each on 16 vCPUs (AMD EPYC, Intel Xeon).", "search for the precursor's poses on the layer with the learned potential PET-MAD and D3(BJ), 2 runs (145 to 158 atoms): 468 to 697 s each on 16 vCPUs (AMD EPYC, Intel Xeon).", "search for the precursor's reaction in the layer with the learned potential PET-MAD and D3(BJ), 3 runs (145 to 158 atoms): 1,211 to 3,335 s each on 16 vCPUs (Intel Xeon).", "r²SCAN+rVV10 relaxation of a molecule in the DFT code, with the learned potential PET-MAD choosing the steps (22 atoms): 38 s on 16 vCPUs (AMD EPYC).", "r²SCAN+rVV10 single point of a molecule in the DFT code, with a search for lower electronic states (22 atoms): 77 s on 16 vCPUs (AMD EPYC).", "r²SCAN+rVV10 relaxation, with the learned potential PET-MAD choosing the steps, 14 runs (123 to 158 atoms): 91 to 929 s each on 16 vCPUs (AMD EPYC, Intel Xeon).", "anneals by molecular dynamics, and relaxations with a learned potential, and not DFT, 8 runs (145 to 158 atoms): 48 to 201 s each on one shared H100.", "r²SCAN+rVV10 single point, with a search for lower electronic states, 10 runs (123 to 158 atoms): 1,085 to 3,901 s each on 16 vCPUs (AMD EPYC, Intel Xeon).", "r²SCAN+rVV10 search for a saddle in the DFT code, with the learned potential PET-MAD choosing the steps, 6 runs (145 to 158 atoms): 564 to 5,798 s each on 16 vCPUs (AMD EPYC, Intel Xeon).", "rev-vdW-DF2 single point, with a search for lower electronic states, 10 runs (123 to 158 atoms): 545 to 2,028 s each on 16 vCPUs (AMD EPYC, Intel Xeon).", "optB88-vdW single point, with a search for lower electronic states, 10 runs (123 to 158 atoms): 612 to 2,584 s each on 16 vCPUs (AMD EPYC, Intel Xeon).", "rev-vdW-DF2 single point of a molecule in the DFT code, with a search for lower electronic states (22 atoms): 23 s on 16 vCPUs (AMD EPYC).", "optB88-vdW single point of a molecule in the DFT code, with a search for lower electronic states (22 atoms): 21 s on 16 vCPUs (AMD EPYC)."]}